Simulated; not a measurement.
{"formula": "Rb2PdS2", "space_group": "Immm", "property": "orbital make-up of the electronic states", "method": {"name": "r²SCAN+rVV10, with Löwdin's projections of the states", "program": "our DFT code", "known_error": "In our tests on 61 crystals, our DFT code and VASP agreed within 0.05 eV on a centre and 1 point on a share nine times in ten, but another choice of orbitals often changes a share by 10 to 60% of itself, and typically moves a centre by 0.1 eV, or by 0.3 for an early metal's d and 0.7 for a metal's p."}, "notes": ["Our DFT code projects the states on free atoms' orbitals, made orthogonal by Löwdin's method, and our own script averages over energy, so counts and shares are approximate.", "A shell's centre is the mean energy of the middle 80% of its filled states, over all its element's atoms, and its marks are the means around their 10% and 90% points. Its count includes its share of the bonds, so a formally empty shell has one too.", "Energies are from the valence-band top, and states are counted down to −12 eV, or −17 for Rb 4p and S 3p. A shell may have gaps between its marks, so its centre is a mean and needn't be a level. Weight in a distant band can pull a mark far out, and the centre too.", "The shares of the highest filled and the lowest empty state are means over any states that are degenerate with them. Those within 0.3 eV can differ, since a flatter band nearby can outweigh that state.", "The rest of the states lies in shells that aren't named, such as most elements' outer s, or in no orbital, as between the atoms. Most metals' empty p shells aren't projected on, so their neighbours' counts and shares take in part of that weight.", "These states are calculated without spin–orbit coupling, which would split Rb 4p.", "The remaining notes are on the crystal's structure and ground state.", "The gap in r²SCAN+rVV10 is typically 20 to 30% too narrow, by our tests."], "caution": "The crystal's structure or ground state is in some doubt; see the notes after the results.", "structure": {"cell": {"a": 3.636, "b": 7.295, "c": 9.745}, "sites": [["Rb", "4i", 0, 0, 0.3094], ["Pd", "2b", 0, 0.5, 0.5], ["S", "4g", 0, 0.2112, 0]], "relaxed_in": "r²SCAN+rVV10", "starting_structure": "a calculated one, made by putting other elements into a structure from the Materials Project or the Crystallography Open Database and relaxing it with the learned potential PET-OMat"}, "values": {"filled_shells": {"Rb 4p": {"electrons_per_atom": 6.0, "centre_eV": -11.12, "lower_mark_eV": -11.7, "upper_mark_eV": -10.8}, "Pd 4d": {"electrons_per_atom": 9.0, "centre_eV": -2.42, "lower_mark_eV": -4.5, "upper_mark_eV": -0.7}, "S 3p": {"electrons_per_atom": 4.9, "centre_eV": -2.32, "lower_mark_eV": -4.5, "upper_mark_eV": -0.6}}, "shares_within_0.3_eV_of_the_valence_band_top_percent": {"S 3p": 56, "Pd 4d": 39, "the rest": 5}, "shares_within_0.3_eV_of_the_conduction_band_bottom_percent": {"S 3p": 47, "Pd 4d": 35, "the rest": 18}, "shares_of_the_highest_filled_state_percent": {"S 3p": 60, "Pd 4d": 37, "the rest": 3}, "shares_of_the_lowest_empty_state_percent": {"S 3p": 42, "Pd 4d": 36, "the rest": 22}}, "ground_state": {"method": "r²SCAN+rVV10", "program": "our DFT code", "energy_above_hull_meV_per_atom": 0, "magnetic_order": "none"}, "notes_on_the_results": {"notes": ["The highest energy at which Rb 4p holds most of the states is −10.71 eV, and the next band begins 5.65 eV above that.", "The remaining notes are on the crystal's structure and ground state.", "Learned potentials relaxed some other structures of this formula and put them higher, and DFT didn't calculate them, so one may still be lower."]}, "run_times": {"this_property": ["Our DFT code, r²SCAN+rVV10 single point with density of states (5 atoms, 8×8×8 k-mesh, 17×17×17 k-mesh for the density of states): 41 s on 16 vCPUs (Intel Xeon)."]}}